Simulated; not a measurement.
{"material": "amorphous SiO₂/largely crystalline HfO₂ with an oxide layer of 50% Sn and 50% Zr", "family": "dipole layers between amorphous silica and largely crystalline hafnia", "design": {"dopant": "Zr", "codopant": "Sn", "share": 50}, "added_cations_1e14_per_cm2": {"Sn": 3.63, "Zr": 3.63}, "method": "Learned potentials made this structure. NEP89 quenched the two films, and PET-MAD relaxed them, and then, with every mass set to 25 u, melted the middle of the stack at 5000 K, held it at 3200 K for 4.5 ps, cooled it to 1400 K in 9 ps and then to 100 K, and relaxed it. r²SCAN at 500 eV (PAW, Γ point, dipole correction) then relaxed it for up to 12 steps, towards 0.12 eV/Å. Atoms tagged 0 stayed where the potentials put them, and those tagged 2 moved as one body. The undoped stacks' and crystalline oxides' values were calculated beforehand in the DFT code, with the same PAW files. A threshold shift is the vacuum step of a blank, which is the same stack with a layer of HfO₂, less this stack's.", "check_against_measurements": "This method missed its check: for six elements, differences between mean shifts were 0.32 V off, where 0.25 was allowed and predicting no change gives 0.44. That supports a large change's direction, and not its size. The other quantities are unchecked. No measured shift was compared for Sn. No measured shift was compared for Zr.", "limits": "There is no silicon channel, gate metal or fixed charge, and the layer was put at the interface by hand. The potentials have no explicit long-range electrostatics. PET-MAD's energies favour large dipoles more than r²SCAN's do, so it probably exaggerates differences between layers. The slab's free faces can set its gap. The melt's height is fixed by an assumed volume for each oxide, which the added thickness mostly repeats.", "note": "This is one small glass. Its step scatters from glass to glass by 0.6 to 1.2 V, depending on the layer, so only the mean of many is a prediction. A state's shares are as the DFT code divides it among the atoms, and another division would give other shares.", "zero_of_the_shifts": "The blank only adds HfO₂ to HfO₂, which should shift nothing, yet its vacuum step lies 0.26 ± 0.05 V from that of the stack with no layer, for an unknown cause. So the zero of these shifts is unsure by about that much, and those from the blank were mostly more negative than the measured ones. This layer's mean shift is negative from the blank and positive from the stack with no layer, so the calculation doesn't show which way it moves a threshold.", "threshold_shift_of_all_cells_V": {"mean": -0.092, "standard_error": 0.066, "cells": 121, "mean_from_the_stack_with_no_layer": 0.193}, "r2SCAN": {"vacuum_step_hafnia_less_silica_eV": -2.081, "slab_gap_eV": 3.876, "highest_filled_state_shares": {"O": 0.94, "Si": 0.0, "Hf": 0.05, "Zr": 0.0, "Sn": 0.01}, "lowest_empty_state_shares": {"O": 0.52, "Si": 0.01, "Hf": 0.14, "Zr": 0.11, "Sn": 0.22}, "threshold_shift_V": 0.257, "largest_force_left_eV_per_angstrom": 0.207, "dopants": {"Sn": {"effective_coordination_number": 4.57, "oxygen_bond_angstrom": 1.991, "share_of_its_oxygens_on_Si": 0.28, "share_of_its_oxygens_on_Hf": 0.5}, "Zr": {"effective_coordination_number": 5.24, "oxygen_bond_angstrom": 2.094, "share_of_its_oxygens_on_Si": 0.25, "share_of_its_oxygens_on_Hf": 0.7}}, "Si_O_Si_bridges": 42, "oxygens_on_one_Si": 12, "O_O_bonds": 0}, "structure_from_the_learned_potentials": {"cell_angstrom": [10.5, 10.5, 29.0], "elements": "O Si O O O O O O Si Si O O O Si O O O Si O O Si O O O Si Si O Si Si Si Si O O O O O O Si Si O Si O Si O O O O O Si Si O O O Si O O O Si O O Si O Si O O Si Si O O O O O Hf O O O Hf O O O O O O O O O Hf O Hf O O O O O O O Hf O O O O O Hf O Hf O O O Hf O Hf Hf Hf O O O Hf O Hf Hf O O O Hf Hf O Hf O Hf O O Hf O O O Hf O Hf Hf Hf O Hf O O O Zr O Zr O Zr Sn O O O O O O O O O O Sn Sn O O O Sn Zr", "tags": "110000110001111101010001101100011000100010010101110001001001010101101000212111222211222212122122111221111212222212121111211221222122111112122111111111111111111111111111", "positions_angstrom": [[4.75, 4.725, 12.186], [0.852, 1.072, 9.151], [7.84, 9.416, 5.531], [8.157, 5.403, 7.32], [1.144, 0.239, 5.777], [3.814, 4.537, 5.518], [6.819, 9.03, 10.188], [6.412, 0.949, 9.678], [5.002, 1.686, 6.053], [2.759, 5.348, 6.48], [5.724, 2.92, 5.307], [3.954, 4.034, 18.425], [4.319, 9.67, 9.666], [5.267, 8.8, 13.888], [7.189, 4.386, 11.404], [7.649, 7.041, 11.516], [7.448, 3.324, 8.828], [8.802, 4.354, 11.313], [1.737, 1.59, 7.899], [2.556, 9.105, 11.883], [8.158, 5.497, 5.692], [0.932, 2.723, 5.579], [3.029, 6.828, 5.899], [9.214, 4.858, 9.774], [0.203, 2.176, 11.851], [9.995, 9.21, 8.583], [9.969, 8.488, 10.022], [4.053, 0.979, 13.109], [6.322, 9.556, 6.097], [4.019, 7.942, 6.515], [8.679, 4.283, 8.37], [5.364, 5.751, 9.854], [1.411, 6.922, 17.149], [1.177, 5.092, 6.379], [6.14, 9.698, 7.714], [0.122, 8.522, 5.534], [3.825, 0.809, 11.547], [4.744, 5.787, 8.377], [5.435, 4.437, 5.762], [9.903, 0.354, 8.632], [5.667, 4.517, 10.885], [5.652, 0.36, 5.436], [0.051, 3.935, 6.157], [5.812, 1.873, 16.611], [9.838, 3.474, 7.552], [5.207, 3.215, 10.012], [8.956, 8.503, 7.57], [0.601, 2.219, 10.254], [3.139, 10.068, 10.706], [6.133, 2.37, 8.979], [4.578, 7.365, 7.951], [5.369, 8.294, 5.683], [9.338, 4.465, 5.203], [6.931, 8.47, 11.692], [8.583, 6.984, 5.292], [2.973, 9.179, 6.424], [4.611, 2.423, 13.468], [1.333, 9.26, 6.381], [5.412, 1.902, 7.598], [2.749, 0.654, 14.062], [9.041, 8.372, 5.948], [5.431, 8.372, 12.341], [1.845, 1.586, 6.28], [0.16, 0.61, 12.336], [5.596, 4.886, 7.324], [4.506, 4.056, 13.63], [5.883, 9.963, 9.286], [3.397, 1.702, 5.87], [1.831, 0.018, 9.892], [3.217, 5.222, 8.063], [0.969, 8.95, 7.938], [6.674, 5.241, 5.063], [6.305, 7.803, 23.511], [9.096, 2.67, 20.27], [10.262, 6.065, 23.884], [6.434, 6.03, 20.126], [8.682, 8.69, 14.521], [9.351, 4.837, 17.956], [2.204, 9.561, 23.931], [5.008, 9.552, 23.88], [2.522, 4.305, 22.107], [10.303, 4.316, 21.921], [8.987, 0.878, 18.004], [3.778, 2.462, 20.313], [2.204, 6.055, 23.925], [7.778, 0.806, 22.12], [6.304, 0.804, 23.507], [7.45, 9.557, 23.937], [10.452, 4.339, 19.708], [10.309, 0.808, 21.924], [0.418, 1.892, 15.582], [10.254, 2.568, 23.875], [2.528, 0.806, 22.116], [1.432, 4.204, 18.11], [5.059, 7.798, 21.922], [7.781, 7.81, 22.126], [2.705, 9.646, 18.453], [0.308, 4.749, 15.216], [8.314, 10.142, 15.908], [5.051, 4.302, 21.914], [2.198, 2.56, 23.926], [4.197, 5.84, 16.702], [7.027, 0.372, 17.279], [6.475, 10.144, 19.072], [3.947, 0.686, 15.984], [10.311, 7.822, 21.931], [3.078, 4.46, 14.228], [7.775, 4.312, 22.114], [3.642, 6.055, 22.398], [7.445, 2.557, 23.926], [8.893, 6.06, 22.41], [1.054, 4.309, 23.504], [2.473, 2.528, 18.634], [5.057, 0.799, 21.919], [6.469, 4.58, 17.922], [5.007, 6.048, 23.876], [5.182, 7.698, 19.749], [7.841, 9.288, 12.755], [10.287, 7.781, 19.815], [7.797, 6.076, 18.596], [5.003, 2.556, 23.873], [1.088, 6.086, 19.798], [8.929, 6.983, 15.417], [1.06, 7.81, 23.514], [1.055, 0.809, 23.509], [3.896, 6.152, 20.113], [3.644, 9.556, 22.403], [7.45, 6.054, 23.935], [8.888, 2.561, 22.401], [6.373, 7.483, 18.023], [10.26, 9.568, 23.895], [3.638, 2.556, 22.396], [3.82, 0.904, 18.265], [6.337, 2.495, 19.736], [1.318, 8.945, 19.545], [5.092, 3.905, 16.605], [9.047, 5.993, 20.291], [6.3, 4.305, 23.503], [10.06, 0.99, 19.782], [8.897, 9.561, 22.415], [2.529, 7.808, 22.119], [5.422, 4.208, 19.831], [5.292, 9.794, 16.654], [1.055, 2.59, 20.034], [3.787, 7.926, 18.172], [10.454, 0.353, 16.536], [6.494, 8.22, 14.829], [5.035, 7.648, 16.393], [5.62, 4.386, 14.764], [2.638, 5.897, 18.316], [9.595, 7.225, 11.45], [3.161, 2.603, 16.303], [2.375, 10.073, 16.512], [9.293, 9.597, 20.301], [1.215, 2.932, 12.832], [9.258, 7.47, 18.119], [1.109, 0.787, 18.329], [5.117, 10.476, 13.919], [0.105, 9.526, 15.007], [4.05, 9.568, 20.212], [4.004, 8.211, 14.699], [10.254, 6.054, 16.527], [5.176, 0.896, 19.889], [9.228, 2.876, 11.8], [9.735, 5.402, 12.133], [10.321, 8.2, 12.98], [1.542, 3.346, 14.76], [1.171, 9.733, 13.233]]}, "structure_after_r2SCAN": {"cell_angstrom": [10.5, 10.5, 29.0], "elements": "O Si O O O O O O Si Si O O O Si O O O Si O O Si O O O Si Si O Si Si Si Si O O O O O O Si Si O Si O Si O O O O O Si Si O O O Si O O O Si O O Si O Si O O Si Si O O O O O Hf O O O Hf O O O O O O O O O Hf O Hf O O O O O O O Hf O O O O O Hf O Hf O O O Hf O Hf Hf Hf O O O Hf O Hf Hf O O O Hf Hf O Hf O Hf O O Hf O O O Hf O Hf Hf Hf O Hf O O O Zr O Zr O Zr Sn O O O O O O O O O O Sn Sn O O O Sn Zr", "tags": "110000110001111101010001101100011000100010010101110001001001010101101000212111222211222212122122111221111212222212121111211221222122111112122111111111111111111111111111", "positions_angstrom": [[4.69, 4.813, 12.055], [0.801, 1.116, 9.127], [7.84, 9.416, 5.531], [8.157, 5.403, 7.32], [1.144, 0.239, 5.777], [3.814, 4.537, 5.518], [6.708, 8.979, 10.174], [6.516, 0.96, 9.654], [5.002, 1.686, 6.053], [2.759, 5.348, 6.48], [5.724, 2.92, 5.307], [3.301, 4.983, 18.32], [4.309, 9.971, 9.762], [4.9, 9.198, 13.624], [7.201, 4.472, 11.423], [7.651, 7.152, 11.691], [7.448, 3.324, 8.828], [8.819, 4.459, 11.303], [1.737, 1.59, 7.899], [2.61, 9.508, 11.991], [8.158, 5.497, 5.692], [0.932, 2.723, 5.579], [3.029, 6.828, 5.899], [9.221, 4.868, 9.757], [0.213, 2.295, 11.81], [9.995, 9.21, 8.583], [9.926, 8.5, 10.034], [3.864, 1.39, 12.98], [6.322, 9.556, 6.097], [4.019, 7.942, 6.515], [8.679, 4.283, 8.37], [5.434, 5.775, 9.812], [0.803, 7.729, 16.91], [1.177, 5.092, 6.379], [6.14, 9.698, 7.714], [0.122, 8.522, 5.534], [3.458, 1.37, 11.428], [4.744, 5.787, 8.377], [5.435, 4.437, 5.762], [9.903, 0.354, 8.632], [5.703, 4.548, 10.842], [5.652, 0.36, 5.436], [0.051, 3.935, 6.157], [5.243, 2.758, 16.616], [9.838, 3.474, 7.552], [5.245, 3.217, 10.018], [8.956, 8.503, 7.57], [0.544, 2.283, 10.207], [3.072, 10.412, 10.722], [6.154, 2.368, 8.968], [4.578, 7.365, 7.951], [5.369, 8.294, 5.683], [9.338, 4.465, 5.203], [6.813, 8.519, 11.709], [8.583, 6.984, 5.292], [2.973, 9.179, 6.424], [4.358, 2.781, 13.677], [1.333, 9.26, 6.381], [5.412, 1.902, 7.598], [2.653, 1.046, 14.045], [9.041, 8.372, 5.948], [5.306, 8.351, 12.321], [1.845, 1.586, 6.28], [0.274, 0.776, 12.404], [5.596, 4.886, 7.324], [4.289, 4.45, 13.547], [5.876, 10.015, 9.283], [3.397, 1.702, 5.87], [1.738, 0.038, 9.866], [3.217, 5.222, 8.063], [0.969, 8.95, 7.938], [6.674, 5.241, 5.063], [5.636, 8.772, 23.377], [8.454, 3.616, 20.119], [9.593, 7.034, 23.751], [5.83, 7.038, 19.989], [8.265, 9.313, 14.59], [8.742, 5.766, 17.813], [1.535, 10.53, 23.798], [4.34, 10.521, 23.747], [1.853, 5.274, 21.974], [9.634, 5.285, 21.787], [8.404, 1.797, 17.817], [3.096, 3.38, 20.177], [1.535, 7.024, 23.792], [7.109, 1.775, 21.986], [5.635, 1.773, 23.374], [6.781, 10.526, 23.804], [9.81, 5.287, 19.591], [9.64, 1.777, 21.79], [-0.031, 2.616, 15.34], [9.585, 3.537, 23.741], [1.859, 1.775, 21.983], [0.772, 5.13, 17.916], [4.39, 8.767, 21.789], [7.112, 8.78, 21.993], [2.076, 10.582, 18.364], [0.002, 5.451, 14.874], [7.786, 10.895, 15.79], [4.382, 5.271, 21.781], [1.529, 3.529, 23.793], [3.599, 6.722, 16.527], [6.483, 1.228, 17.137], [5.833, 11.101, 18.93], [3.412, 1.622, 15.931], [9.642, 8.791, 21.798], [2.837, 4.988, 13.961], [7.106, 5.281, 21.981], [2.973, 7.024, 22.264], [6.776, 3.526, 23.792], [8.224, 7.03, 22.277], [0.385, 5.278, 23.371], [1.828, 3.458, 18.489], [4.388, 1.768, 21.786], [5.843, 5.538, 17.82], [4.338, 7.017, 23.743], [4.557, 8.656, 19.619], [7.659, 9.507, 12.703], [9.605, 8.748, 19.701], [7.206, 7.081, 18.421], [4.334, 3.525, 23.74], [0.456, 7.03, 19.615], [8.428, 7.579, 15.462], [0.391, 8.78, 23.381], [0.386, 1.778, 23.375], [3.278, 7.094, 19.984], [2.975, 10.525, 22.269], [6.781, 7.022, 23.802], [8.219, 3.53, 22.267], [5.7, 8.422, 17.88], [9.591, 10.538, 23.762], [2.97, 3.525, 22.263], [3.204, 1.837, 18.14], [5.676, 3.502, 19.71], [0.64, 9.883, 19.375], [4.513, 4.835, 16.503], [8.414, 6.922, 20.146], [5.631, 5.274, 23.369], [9.415, 1.937, 19.615], [8.228, 10.53, 22.281], [1.86, 8.777, 21.986], [4.796, 5.23, 19.71], [4.743, 10.695, 16.404], [0.411, 3.552, 19.88], [3.134, 8.844, 18.049], [9.916, 1.142, 16.347], [5.971, 8.809, 14.842], [4.406, 8.558, 16.261], [5.283, 4.991, 14.703], [2.024, 6.82, 18.185], [9.586, 7.417, 11.612], [2.563, 3.512, 16.184], [1.822, 10.916, 16.407], [8.639, 10.585, 20.189], [1.216, 3.208, 12.682], [8.467, 8.596, 18.117], [0.51, 1.713, 18.188], [5.025, 10.79, 13.278], [-0.379, 10.156, 14.965], [3.415, 10.526, 20.08], [3.5, 8.879, 14.414], [9.859, 6.544, 16.3], [4.556, 1.882, 19.752], [9.232, 2.984, 11.834], [9.755, 5.531, 12.093], [10.365, 8.408, 13.097], [1.204, 3.995, 14.494], [1.21, 9.897, 13.424]]}, "run_times": ["melt and quench of 2 cells with the learned potential PET-MAD, 64 runs (168 atoms): 2,034 to 7,077 s each on 4 vCPUs (AMD EPYC, Intel Xeon).", "r²SCAN relaxation, 127 runs (168 atoms): 129 to 1,223 s each on 16 vCPUs (AMD EPYC, Intel Xeon).", "HSE06 single point, 4 runs (168 atoms): 592 to 696 s each on 16 vCPUs (AMD EPYC, Intel Xeon)."]}